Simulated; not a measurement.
{"formula": "C14H24FeKN8", "space_group": "I4/m", "property": "effective masses", "method": {"name": "r²SCAN+rVV10 without spin–orbit coupling or phonons, as the bare bands' conductivity masses, averaged over each edge's carriers at 300 K", "program": "The DFT code and BoltzTraP2 26.3.1"}, "notes": ["A carrier's mass is the harmonic mean over directions.", "The distance to the next band is the least at one k-point, among the states within 0.1 eV of the edge.", "The masses are averaged over magnetic domains.", "A density-of-states mass is that of one band with both spins which would hold as many carriers.", "The moments are held in their order, which a real crystal may have lost at 300 K. Another order, even of nearly the same energy, can halve or double a heavy mass.", "Values are capped at 50 mₑ. A heavier mass is only rough, and the interpolation's noise can make it far too light.", "Coordinates of k are in the reciprocal axes of the conventional cell.", "The remaining notes are on the crystal's structure and ground state.", "Without a U, the gap in r²SCAN+rVV10 of a compound with moments on an open d shell can be several times too narrow.", "r²SCAN+rVV10 can choose the wrong magnetic order, or give one to a crystal that really has none."], "caution": "Some of these results are doubtful; see the notes after them.", "structure": {"cell": {"a": 8.65, "c": 11.975}, "sites": [["K", "2a", 0, 0, 0], ["Fe", "2b", 0, 0, 0.5], ["C", "4e", 0, 0, 0.3386], ["C", "8h", 0.3206, 0.3683, 0], ["C", "16i", 0.0818, 0.614, 0.1779], ["N", "4d", 0, 0.5, 0.25], ["N", "4e", 0, 0, 0.2413], ["N", "8h", 0.214, 0.2855, 0], ["H", "16i", -0.0028, 0.6682, 0.1232], ["H", "16i", 0.0523, 0.3324, 0.3707], ["H", "16i", 0.1358, 0.7, 0.2314]], "relaxed_in": "r²SCAN+rVV10", "starting_structure": "a measured one from the Crystallography Open Database"}, "values": {"electron_mass_mₑ": "over 50", "electron_masses_by_direction_mₑ": {"in the ab plane": "over 50", "along c": "over 50"}, "electron_density_of_states_mass_mₑ": 14, "effective_density_of_conduction_states_at_300_K_per_cm3": 1.3e+21, "conduction_bottom_at": "zone-boundary point k = (0.5, 0.5, 0)", "distance_to_the_next_conduction_band_of_its_spin_eV": 3.23, "distance_to_the_conduction_bottom_of_the_other_spin_eV": 2.98, "hole_mass_mₑ": "over 50", "hole_masses_by_direction_mₑ": {"in the ab plane": "over 50", "along c": "over 50"}, "hole_density_of_states_mass_mₑ": 20, "effective_density_of_valence_states_at_300_K_per_cm3": 2.3e+21, "valence_top_at": "Γ", "distance_to_the_next_valence_band_of_its_spin_eV": 0.0, "distance_to_the_valence_top_of_the_other_spin_eV": 0.58}, "ground_state": {"method": "r²SCAN+rVV10", "program": "dft", "energy_above_hull_meV_per_atom": 189, "magnetic_order": "ferromagnetic", "kind_of_order_is_decided_in_this_method": false}, "notes_on_the_results": {"notes": ["The conduction band comes within 0.02 eV of its bottom at Γ too.", "Electrons, whose edge lies at the zone-boundary point k = (0.5, 0.5, 0): 230 mₑ in the ab plane and 140 along c, with a harmonic mean of 190. Their band comes within 0.02 eV of that edge at Γ, where the gap counts as direct. Their density-of-states mass, that of one band with both spins which would hold as many carriers as all their valleys do, is 13.9 mₑ. At the edge's own wavevector, the next band of its spin lies 3.29 eV higher. Among the states within 0.1 eV of the edge, that vertical distance falls to about 3.23 eV. The other spin's edge lies about 2.98 eV higher.", "Holes, whose edge lies at Γ: 290 mₑ in the ab plane and 270 along c, with a harmonic mean of 280. Their density-of-states mass, that of one band with both spins which would hold as many carriers as all their valleys do, is 20.1 mₑ. At the edge's own wavevector, the next band of its spin lies 0.02 eV lower. Among the states within 0.1 eV of the edge, that vertical distance falls to zero. The other spin's edge lies about 0.58 eV lower.", "The gap of these bands, 0.95 eV, is well under HSE06's, 3.13, but HSE06 can overstate the gaps of such compounds, so either may be the nearer.", "The remaining notes are on the crystal's structure and ground state.", "Its volume ends 6% smaller than in the measured structure from which it began.", "The magnetic order is undecided, since the lowest states are too close to rank with confidence. The spins lie 8.6 Å or more apart and hardly couple, so they would be paramagnetic at all but the lowest temperatures.", "A distortion to a lower symmetry shifts atoms by up to 0.05 Å, which is averaged out in the structure that is given."], "on_the_method": {"known_error": "We have no test on magnets or on bands as narrow as its electrons' and holes', whose masses depend strongly on the functional, and whose real carriers often hop as small polarons."}}, "run_times": {"this_property": ["r²SCAN+rVV10 single point with band energies, 5 runs (48 atoms, 96 k-points, spin-polarised): from 29 s (bands at 1 k-point) to 1.9 min (bands at 320 k-points) on 16 vCPUs (AMD EPYC), summing to 5.4 min.", "BoltzTraP2, band interpolation and Boltzmann transport (48 atoms, 3 bands, 39 irreducible k-points): 3 s on 4 vCPUs (AMD EPYC).", "Together these used 87 vCPU-minutes."]}}